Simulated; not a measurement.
{"formula": "SbOBr", "space_group": "C2/m", "property": "relaxed structure and formation energy", "method": {"name": "r²SCAN+rVV10", "program": "our DFT code", "known_error": "On layered crystals in our tests, it missed measured formation enthalpies by 0.08 eV per atom and volumes by 1.9% on average. Its competing phases and elements may have used any of our builds. Put on one zero, their energies agreed within 0.13 meV per atom in nine of ten, but about one magnetic run in fifty ended in another state."}, "notes": ["A learned potential took the relaxation's first steps, and DFT finished it. No distortion of lower symmetry was looked for, except any that an order of spins or orbitals brings, so the crystal may be unstable against one.", "The values with spin–orbit coupling rest on a further run, with no atom moved. All the others leave it out. In our tests on six compounds, our DFT code and VASP differed by 0.01 eV per atom on average in the coupling's effect on the formation energy.", "The hull is built from a list of measured and predicted phases of these elements, in the same method. Most of those were relaxed by a learned potential and then loosely by DFT, which in a few left the potential's cell as it was.", "The formation energy is relative to rhombohedral Sb, O₂ molecules and solid Br₂.", "The gap in r²SCAN+rVV10 is typically 20 to 30% too narrow, by our tests."], "values": {"formation_energy_eV_per_atom": -1.049, "energy_above_hull_meV_per_atom": 85, "cohesive_energy_eV_per_atom": 3.42, "band_gap_eV": 2.0, "gap_is_direct": false, "least_direct_gap_eV": 2.36, "density_g_per_cm3": 5.08, "volume_Å3_per_atom": 23.71, "magnetic_order": "none", "formation_energy_with_spin_orbit_eV_per_atom": -1.035, "band_gap_with_spin_orbit_eV": 1.95, "least_direct_gap_with_spin_orbit_eV": 2.31, "dimensions_of_bonding": 2, "is_polar": false, "nearest_neighbours_Å": {"Sb–O": 2.02, "Sb–Br": 2.92}, "neighbours": {"Sb": "3 O (1 at 2.02 and 2 at 2.19 Å) and 3 Br (2 at 2.92 and 1 at 3.28 Å) [1 more Br at 3.73 Å]", "O": "3 Sb (1 at 2.02 and 2 at 2.19 Å)", "Br": "3 Sb (2 at 2.92 and 1 at 3.28 Å, the nearest two 79° apart)"}, "shortest_distances_of_other_pairs_Å": {"Sb–Sb": 3.34}, "lowest_mixture_of_other_formulas": [{"formula": "Sb4O5Br2", "space_group": "P2_1/c", "share_of_atoms": 0.733, "formation_energy_eV_per_atom": -1.299, "structure_is_from": "the Materials Project"}, {"formula": "SbBr3", "space_group": "Pnma", "share_of_atoms": 0.267, "formation_energy_eV_per_atom": -0.663, "structure_is_from": "the Materials Project"}], "energy_above_that_mixture_meV_per_atom": 81}, "structure": {"cell": {"a": 10.613, "b": 3.694, "c": 7.43, "beta": 102.36}, "sites": [["Sb", "4i", 0.2117, 0, 0.309], ["O", "4i", 0.3321, 0, 0.5589], ["Br", "4i", 0.1043, 0, 0.7977]], "relaxed_in": "r²SCAN+rVV10", "before_relaxation": {"source": "a calculated one from the Alexandria database", "space_group": "C2/m", "cell": {"a": 10.909, "b": 3.747, "c": 7.793, "beta": 98.47}, "sites": [["Sb", "4i", 0.2172, 0, 0.3191], ["O", "4i", 0.3309, 0, 0.5507], ["Br", "4i", 0.1114, 0, 0.8056]]}}, "notes_on_the_results": {"notes": ["Through its 3 O and 3 Br, Sb shares edges with 4 Sb, and corners with 4 Sb (Sb–Br–Sb 130°).", "The strongest bonds, judged by their lengths, form layers, and the shortest contact between those is Sb–Br at 3.73 Å.", "The crystal lies 85 meV per atom above another structure of this formula, one from the Materials Project in space group P2_1/c, whose strongest bonds, judged by their lengths, form a three-dimensional network. That structure has a formation energy of −1.133 eV per atom and 24.0 Å³ per atom, and is listed with 36 atoms in its primitive cell. On its own mesh of k-points, that structure's gap is 3.0 eV in r²SCAN+rVV10.", "No moments survive from a start with parallel spins.", "The band gap is indirect, from a point near k = (1, 0.07, −0.5) to a point near k = (0, 0.42, 0.5). The least direct gap lies at a point near k = (1.03, 0, −0.41). Here k is in the reciprocal axes of the conventional cell."]}, "run_times": {"relaxation_and_ground_state": ["The learned potential PET-MAD, first guess at the structure, which DFT may not use (6 atoms): 9 s on 4 vCPUs (Intel Xeon).", "Our DFT code, r²SCAN+rVV10 single point, 2 runs (6 atoms): 8 s (48 k-points) and 19 s (60 k-points, spin-polarised) on 4 vCPUs (Intel Xeon).", "Our DFT code, r²SCAN+rVV10 relaxation (6 atoms, 60 k-points, 10 steps): 50 s on 4 vCPUs (Intel Xeon).", "Our DFT code, r²SCAN+rVV10 relaxation (6 atoms, 288 k-points, 2 steps): 8 s on 16 vCPUs (Intel Xeon).", "Our DFT code, r²SCAN+rVV10 single point with band energies, 3 runs (6 atoms, 72 k-points): from 17 s (bands at 59 k-points) to 26 s (bands at 134 k-points) on 4 vCPUs (Intel Xeon), summing to 62 s.", "Our DFT code, r²SCAN+rVV10+SOC single point with band energies (6 atoms, 48 k-points, bands at 14 k-points): 6 s on 16 vCPUs (Intel Xeon).", "Together these used 14 vCPU-minutes."]}}